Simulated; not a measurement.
{"formula": "Sr2NiFeO6", "space_group": "Fm-3m", "property": "magnetic ground state among collinear orders", "method": {"name": "r²SCAN+U (U = 2.4 eV on Ni and 2.5 eV on Fe)", "program": "dft", "known_error": "On oxides and halides with a U in our tests, it told rightly whether a magnet has a net moment or is an antiferromagnet in 158 of 184, missed measured ordered moments by 0.3 μB on average, and gave an order to 10 of 11 that really have none. Its competing phases and elements may have used any of our builds. Put on one zero, their energies agreed within 0.13 meV per atom in nine of ten, but about one magnetic run in fifty ended in another state."}, "notes": ["The moments are spins alone, and a site's is that within a sphere whose radius is about 0.4 of its atom's shortest bond.", "Moments that are too large can reverse the polarisation's sign, as they do in iron."], "caution": "Some of these results are doubtful; see the notes after them.", "structure": {"cell": {"a": 7.653}, "sites": [["Sr", "8c", 0.25, 0.25, 0.25], ["Ni", "4a", 0, 0, 0], ["Fe", "4b", 0.5, 0.5, 0.5], ["O", "24e", 0.2528, 0, 0]], "relaxed_in": "r²SCAN+U (U = 2.4 eV on Ni and 2.5 eV on Fe)", "starting_structure": "a calculated one from the Alexandria database"}, "values": {"magnetic_order": "ferromagnetic", "kind_of_order_is_decided_in_this_method": true, "net_moment_μB_per_formula_unit": 4.69, "magnetisation_T": 0.49, "site_moments_μB": {"Ni": 1.15, "Fe": 3.23}, "spin_polarisation_at_fermi_level_percent": -21, "list_of_orders": [{"order": "parallel spins", "energy_meV_per_magnetic_atom": 0}, {"order": "spins opposed in 1/6 of the Fe–Ni pairs at 3.83 Å", "energy_meV_per_magnetic_atom": 79}, {"order": "spins opposed in 1/3 of the Fe–Ni pairs at 3.83 Å", "energy_meV_per_magnetic_atom": 120}, {"order": "spins opposed in half of the Fe–Ni pairs at 3.83 Å", "energy_meV_per_magnetic_atom": 231}, {"order": "Fe opposed to Ni (spins opposed in all of the Fe–Ni pairs at 3.83 Å) (2.2 μB on Fe)", "energy_meV_per_magnetic_atom": 417}]}, "measured": ["Measured on SrFe0.5Ni0.5O3 (alloy, Pm-3m): saturation moment per atom 0.36 μB (5 K, SQUID magnetometry)."], "ground_state": {"method": "r²SCAN+U", "program": "dft", "energy_above_hull_meV_per_atom": 61}, "notes_on_the_results": {"notes": ["By their coarse meshes of k-points, the list's energies can be several meV off.", "The polarisation is averaged over about 0.1 eV, and is negative since it favours the minority spin.", "The pairs that O bridges at over 140° are Fe–O–Ni at 3.83 Å (180°).", "This is the lowest state found from 15 collinear starts. The list's distances and energies, per Ni or Fe atom, are from rougher runs with fewer k-points, on the structure relaxed from parallel spins. An order that turns over less often, as with two layers up and two down, or unevenly, as with one spin in four, lies closer to parallel spins, at +79 meV per Ni or Fe atom with the full k-points, but isn't counted as the best other state. The list leaves out further states, from +268 up.", "The electrons with a U may settle in several states, and this is the lowest that a search found in this cell.", "It isn't a half-metal: the minority spin has a gap of 1.51 eV, but the Fermi level lies 0.20 eV below it.", "The crystal comes out as a metal with its U, which suits insulators: a U favours moments, and an order of charges or orbitals that would open a gap can be missed."]}}